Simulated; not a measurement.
{"formula": "Tl2OsBr4Cl2", "space_group": "C2/m", "property": "magnetic ground state among collinear orders", "method": {"name": "r²SCAN+rVV10", "program": "dft", "known_error": "On insulators without a U in our tests, it told rightly whether a magnet has a net moment or is an antiferromagnet in 124 of 135, missed measured ordered moments by 0.4 μB on average, and gave an order to 9 of 22 that really have none. Its competing phases and elements may have used any of our builds. Put on one zero, their energies agreed within 0.13 meV per atom in nine of ten, but about one magnetic run in fifty ended in another state."}, "notes": ["The moments are spins alone, and a site's is that within a sphere whose radius is about 0.4 of its atom's shortest bond. That holds only a third to three quarters of a 4d or 5d ion's spin.", "The values with spin–orbit coupling rest on a further run, with no atom moved and the spins started along c. All the others leave it out.", "Without a U, the gap in r²SCAN+rVV10 of a compound with moments on an open d shell can be several times too narrow.", "The magnetic orders were compared without spin–orbit coupling, which is strong on Os, and can change which is lowest."], "caution": "Some of these results are doubtful; see the notes after them.", "structure": {"cell": {"a": 11.744, "b": 7.341, "c": 7.486, "beta": 128.86}, "sites": [["Tl", "4i", 0.249, 0, 0.7264], ["Os", "2a", 0, 0, 0], ["Br", "8j", 0.0225, 0.2401, 0.7864], ["Cl", "4i", 0.2495, 0, 0.2821]], "relaxed_in": "r²SCAN+rVV10", "starting_structure": "a calculated one from the Alexandria database"}, "values": {"magnetic_order": "antiferromagnetic", "kind_of_order_is_decided_in_this_method": true, "net_moment_μB_per_formula_unit": 0.0, "site_moments_μB": {"Os": [1.13, -1.13], "Cl": [0.1, -0.1]}, "with_spin_orbit": {"sizes_of_spin_moments_μB": {"Os": 1.04}}, "without_it_on_the_same_k_points": {"sizes_of_spin_moments_μB": {"Os": 1.13}}, "list_of_orders": [{"order": "the ground state's order (spins opposed in all of the Os–Os pairs at 6.93 Å, all at 7.00 Å and none at 7.50 Å)", "energy_meV_per_magnetic_atom": -23}, {"order": "spins opposed in half of the Os–Os pairs at 6.93 Å, half at 7.00 Å and all at 7.50 Å", "energy_meV_per_magnetic_atom": -13.9}, {"order": "spins opposed in half of the Os–Os pairs at 6.93 Å, half at 7.00 Å and none at 7.50 Å", "energy_meV_per_magnetic_atom": -13.2}, {"order": "spins opposed in none of the Os–Os pairs at 6.93 Å, all at 7.00 Å and all at 7.50 Å", "energy_meV_per_magnetic_atom": -12.8}, {"order": "parallel spins", "energy_meV_per_magnetic_atom": 0}]}, "ground_state": {"method": "r²SCAN+rVV10", "program": "dft", "energy_above_hull_meV_per_atom": 0}, "notes_on_the_results": {"notes": ["By their coarse meshes of k-points, the list's energies can be several meV off.", "Spins are opposed in all of the Os–Os pairs at 6.92 Å and in all at 6.99 Å. The spins form alternating (100) layers, 4.6 Å apart. With its spins parallel, the net moment is 2.00 μB per formula unit, which counts the spin outside the spheres too.", "This is the lowest state found from seven collinear starts. The list's distances and energies, per Os, are from rougher runs with fewer k-points, on the structure relaxed from parallel spins. With the two compared states relaxed and with the full k-points, this state lies 24 meV per Os below parallel spins. The list leaves out further states, from −12.5 up. In the list, the state at 0 is a metal."]}}